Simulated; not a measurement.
{"formula": "La4ScZn5", "space_group": "P4/mmm", "property": "optical response and colour of a metal", "method": {"name": "r²SCAN", "program": "dft", "known_error": "In our tests on 21 metals, its reflectance near 633 nm missed the measured one by 4 percentage points in the median, but by 19 to 28 in copper, TiN and AuAl₂, and in an earlier test by 38 in VN."}, "notes": ["The spectrum is that of independent particles, without local fields or spin–orbit coupling. The free electrons' damping isn't calculated, but taken as 0.1 eV. The transitions between bands are smeared by 0.1 eV, and their lifetimes, which would smooth peaks and dips, are left out.", "A reflectance is a flat surface's at normal incidence, and the colour is that of its mirror reflection in daylight. They and ε are means over polarisations. The film is free-standing and has that mean ε, and the sunlight is AM1.5G. The sphere is far smaller than the wavelength, and a value for a range is a mean over photon energy. The dip is the lowest clear local minimum from 390 to 750 nm, and its place is only rough.", "These are the figures of the magnetic order that is given, and can change much with that order. The plasma energy and colour can be far off if the moments are false. r²SCAN misplaces the f levels of La, so the transitions from or to them are unreliable.", "The lowest plasmon is taken as the first energy at which ε₁ rises through zero with an ε₂ under 2, or under 5 if that zero is sharp. The strongest peak of energy loss can lie far higher. Over 8 eV ε₁ often grazes zero, so the plasmon can be many eV wide, and another zero could have counted. Its energy hasn't been tested against measurement."], "caution": "The crystal's structure or ground state is in some doubt; see the notes after the results.", "values": {"unscreened_plasma_energy_of_free_electrons_eV": 3.32, "least_unscreened_plasma_energy_over_polarisations_eV": 1.88, "polarisation_of_plasmon_and_onset": "across c", "lowest_plasmon_eV": 11.95, "interband_onset_eV": null, "reflectance_percent": {"450 nm": 64, "550 nm": 60, "633 nm": 59, "650 nm": 59}, "permittivity_at_633_nm": {"ε1": -5.3, "ε2": 19}, "dip_in_reflectance": {"wavelength_nm": 630, "reflectance_percent": 59}, "interband_ε2": {"0.5 eV": 75, "0.75 eV": 47, "1 eV": 34, "1.25 eV": 34, "1.5 eV": 29, "2 eV": 19, "3 eV": 8.0, "5 eV": 5.9}, "plasmonic_quality_−ε1/ε2_at_633_nm": 0.27, "colour_CIELAB": {"L*": 82, "a*": 0, "b*": -2, "C*": 2}, "sunlight_absorbed_by_an_opaque_piece_percent": 37, "daylight_through_a_10_nm_film_percent": 23, "width_of_hyperbolic_range_eV": 0.0, "absorption_of_a_small_sphere_in_water_um2_per_um3": {"400 to 700 nm": 20, "700 to 1350 nm": 4.8}, "mean_interband_ε2_from_800_to_2500_nm": 40}, "structure": {"cell": {"a": 3.64, "c": 18.639}, "sites": [["La", "2g", 0, 0, 0.187], ["La", "2g", 0, 0, 0.3957], ["Sc", "1a", 0, 0, 0], ["Zn", "1d", 0.5, 0.5, 0.5], ["Zn", "2h", 0.5, 0.5, 0.0752], ["Zn", "2h", 0.5, 0.5, 0.2927]], "relaxed_in": "r²SCAN", "starting_structure": "a calculated one from the Alexandria database"}, "ground_state": {"method": "r²SCAN", "program": "dft", "energy_above_hull_meV_per_atom": 28, "magnetic_order": "ferromagnetic", "kind_of_order_is_decided_in_this_method": false}, "notes_on_the_results": {"notes": ["The free electrons' plasma energy is 3.32 eV (3.8 across c and 1.9 along c). The plasmon is given for light polarised across c, where the crystal conducts best. That polarisation's ε₁ first rises through zero at 0.97 eV, but with an ε₂ of 35 that is too damped to count as a plasmon. The lowest zero that is sharp, or has little loss, is the plasmon at 11.95 eV.", "For light polarised across c, the ε₂ of the transitions between bands is already over 1 at 0.3 eV, the lowest energy that is looked at, so no onset is given. A clear window, in which it stays under 1 just above the plasmon, is looked for only where the plasmon lies under 5 eV.", "The absorption of a small sphere of it in water has no strong, clear peak between 0.5 and 5 eV, but rises to 80 μm² per μm³ by 5 eV. The sphere's plasmon needs ε₁ near −3.5 and a small ε₂.", "From 0.3 eV, the lowest energy that is looked at, to 0.46 eV, ε₁ is negative for one polarisation and positive for another, and that is the widest of several such stretches. But to count as hyperbolic it has to be larger in size than ε₂ in both, and no such range is 0.05 eV wide. Within that stretch it comes nearest at 0.30 eV, where ε is −157 + 154i across c and 44 + 163i along c.", "The remaining notes are on the crystal's structure and ground state.", "The magnetic order is undecided, since the lowest states are too close to rank with confidence. DFT often gives a metal weak moments that the real one lacks, so this one's may not be real."]}, "run_times": {"this_property": ["r²SCAN single point with independent-particle optics (10 atoms, 392 k-points, 182 bands, k·p interpolation between the k-points, spin-polarised): 2.0 min on 16 vCPUs (AMD EPYC)."]}}